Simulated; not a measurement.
{"formula": "LiMgGaF6", "space_group": "P4_2nm", "property": "orbital make-up of the electronic states", "method": {"name": "r²SCAN, with Löwdin's projections of the states", "program": "our DFT code", "known_error": "In our tests on 61 crystals, our DFT code and VASP agreed within 0.05 eV on a centre and 1 point on a share nine times in ten, but another choice of orbitals often changes a share by 10 to 60% of itself, and typically moves a centre by 0.1 eV, or by 0.3 for an early metal's d and 0.7 for a metal's p."}, "notes": ["Our DFT code projects the states on free atoms' orbitals, made orthogonal by Löwdin's method, and our own script averages over energy, so counts and shares are approximate.", "A shell's centre is the mean energy of the middle 80% of its filled states, over all its element's atoms, and its marks are the means around their 10% and 90% points. Its count includes its share of the bonds, so a formally empty shell has one too.", "What a shell has below the lowest energy that is counted, as in the 2s bands of N, O and F, is left out, so its count can be short.", "Energies are from the valence-band top, and states are counted down to −12 eV, or −17 for Ga 4s. A shell may have gaps between its marks, so its centre is a mean and needn't be a level. Weight in a distant band can pull a mark far out, and the centre too.", "The shares of the highest filled and the lowest empty state are means over any states that are degenerate with them. Those within 0.3 eV can differ, since a flatter band nearby can outweigh that state.", "The remaining notes are on the crystal's structure and ground state.", "The gap of a halide in r²SCAN is typically 25 to 35% too narrow, by our tests."], "caution": "Some of these results are doubtful; see the notes after them.", "values": {"filled_shells": {"Ga 4s": {"electrons_per_atom": 0.4, "centre_eV": -5.0, "lower_mark_eV": -5.1, "upper_mark_eV": -4.5}, "Ga 4p": {"electrons_per_atom": 0.6, "centre_eV": -3.06, "lower_mark_eV": -3.7, "upper_mark_eV": -1.9}, "F 2p": {"electrons_per_atom": 5.7, "centre_eV": -1.6, "lower_mark_eV": -3.6, "upper_mark_eV": -0.5}}, "shares_within_0.3_eV_of_the_valence_band_top_percent": {"F 2p": 100}, "shares_within_0.3_eV_of_the_conduction_band_bottom_percent": {"Ga 4s": 32, "F 2p": 9, "Ga 4p": 1, "the rest": 58}, "shares_of_the_highest_filled_state_percent": {"F 2p": 100}, "shares_of_the_lowest_empty_state_percent": {"Ga 4s": 30, "F 2p": 7, "the rest": 62}}, "structure": {"cell": {"a": 4.594, "c": 8.95}, "sites": [["Li", "2a", 0, 0, 0], ["Mg", "2a", 0, 0, 0.3302], ["Ga", "2a", 0, 0, 0.6666], ["F", "4c", 0.1915, 0.1915, 0.5059], ["F", "4c", 0.1959, 0.1959, 0.8231], ["F", "4c", 0.208, 0.208, 0.1688]], "relaxed_in": "r²SCAN", "starting_structure": "a calculated one from the Alexandria database"}, "ground_state": {"method": "r²SCAN", "program": "our DFT code", "energy_above_hull_meV_per_atom": 0, "magnetic_order": "none"}, "notes_on_the_results": {"notes": ["The rest of the states lies in shells that aren't named, such as most elements' outer s, or in no orbital, as between the atoms. At the conduction-band bottom it is so large that the named shells are a poor description. Most metals' empty p shells aren't projected on, so their neighbours' counts and shares take in part of that weight."]}, "run_times": {"this_property": ["Our DFT code, r²SCAN single point with density of states (18 atoms, 108 k-points, 1,008-point k-mesh for the density of states): 33 s on 16 vCPUs (Intel Xeon)."]}}